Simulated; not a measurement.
{"formula": "TmNbO4", "space_group": "C2/c", "property": "lattice thermal conductivity", "of": {"temperature_K": 300}, "method": {"name": "the phonons' Boltzmann equation with three-phonon, four-phonon and isotope scattering, and wave-like tunnelling between branches, on forces from r²SCAN", "program": "Our DFT code, phono3py 4.13 and FourPhonon 1.3, with our own scripts for the force constants", "known_error": "In our test of r²SCAN near 300 K on 44 crystals that are bonded in three dimensions, it lay typically 13% above single crystals' measured values and 50% above polycrystals', and one in ten was off by a factor of 2."}, "notes": ["The crystal is taken as perfectly ordered, and any mixing of its elements on one kind of site, as in a solid solution, would usually lower the conductivity, and greatly if their masses differ widely.", "The conductivity is a mean over directions, for the perfect lattice as it is at 0 K, whether or not that survives to this temperature.", "The force constants were fitted to the forces in 118 randomly displaced supercells, with Born charges found by perturbation theory in our DFT code with r²SCAN.", "The strongest bonds set the cubic forces' share, which says little of a loosely held atom.", "The carriers' medians are weighted by the heat that each mode carries, and that of the free path needn't be the product of the other two. These medians follow whichever modes still carry the heat, so more scattering can raise them.", "Branches are counted from the lowest at each wavevector.", "The phonons' mesh has 770 wavevectors, and a listed mode's share of the heat is that of all its equivalent wavevectors together. The modes nearest Γ also stand for the longer waves that the mesh misses, so their shares, and those of the lowest frequencies, depend on the mesh.", "Tunnelling between branches is in the conductivity, and is left out of the shares of the heat and of the medians.", "The 4f levels of Tm, which scatter phonons and hold heat in a real crystal, are left out.", "An element's sites are numbered in the order in which the structure lists them.", "Wavevectors q are in the reciprocal axes of the conventional cell. After ≡ comes the shortest equivalent one.", "Our tests of these vibrations against measurement had no crystal with a partly filled 4f shell in the core.", "The remaining notes are on the crystal's structure and ground state.", "Tm is calculated as trivalent, with its 4f electrons held in the core, so their moment and levels are left out. Its PAW file is pslibrary's, regenerated with an added f projector that was set by agreement with VASP.", "Tm's empty 4f level may really lie below the conduction band, and narrow the gap.", "The gap in r²SCAN is usually too narrow, unless a real 4f level lies inside it."], "structure": {"cell": {"a": 7.015, "b": 10.822, "c": 5.054, "beta": 132.14}, "sites": [["Tm", "4e", 0, 0.1281, 0.25], ["Nb", "4e", 0, 0.6097, 0.25], ["O", "8f", 0.1649, 0.2879, 0.663], ["O", "8f", 0.2499, 0.0322, 0.7934]], "relaxed_in": "r²SCAN", "starting_structure": "a calculated one from the Materials Project"}, "values": {"conductivity_W_per_m_K": 5.2, "conductivity_by_axis_W_per_m_K": {"a": 5.7, "b": 4.2, "c": 5.5}, "isotopically_pure_conductivity_W_per_m_K": 5.2, "conductivity_in_100_nm_grains_W_per_m_K": 3.8, "conductivity_by_axis_within_one_100_nm_grain_W_per_m_K": {"a": 4.1, "b": 3.1, "c": 4.2}, "frequency_below_which_heat_is_carried_in_100_nm_grains_cm-1": {"50%": 85, "90%": 366}, "percent_of_heat_by_the_lowest_three_branches_in_100_nm_grains": 61, "lattice_thermal_diffusivity_mm2_per_s": 2.0, "isochoric_heat_capacity_MJ_per_m3_K": 2.65, "heat_carriers": {"median_free_path_nm": 21, "median_speed_km_per_s": 2.9, "median_lifetime_ps": 6.0, "percent_of_heat_capacity_that_carries_half_the_heat": 0.98}, "frequency_below_which_heat_is_carried_cm-1": {"50%": 68, "90%": 297}, "percent_of_heat_by_frequency_cm-1": {"0 to 50": 32, "50 to 100": 37, "100 to 150": 11, "150 to 200": 5, "200 to 250": 3, "250 to 300": 2, "300 to 350": 2, "350 to 400": 2, "400 to 450": 2, "over 450": 4}, "percent_of_heat_by_branch": {"1": 17, "2": 30, "3": 25, "4": 2, "5": 2, "6": 3, "7 to 36": 21}, "modes_that_carry_the_most_heat": [{"branch": 3, "at": "q = (1/7, 0, 0)", "equivalent_wavevectors": 2, "frequency_cm-1": 58, "speed_km_per_s": 6.2, "lifetime_ps": 28, "percent_of_heat": 3.3}, {"branch": 2, "at": "q = (1/7, 0, −1/11)", "equivalent_wavevectors": 2, "frequency_cm-1": 27, "speed_km_per_s": 3.8, "lifetime_ps": 75, "percent_of_heat": 3.1}, {"branch": 3, "at": "q = (0, 1/5, 0)", "equivalent_wavevectors": 2, "frequency_cm-1": 35, "speed_km_per_s": 5.7, "lifetime_ps": 38, "percent_of_heat": 3.0}, {"branch": 2, "at": "q = (0, 0, 1/11)", "equivalent_wavevectors": 2, "frequency_cm-1": 26, "speed_km_per_s": 3.9, "lifetime_ps": 56, "percent_of_heat": 2.8}, {"branch": 3, "at": "q = (0, 0, 1/11)", "equivalent_wavevectors": 2, "frequency_cm-1": 49, "speed_km_per_s": 5.8, "lifetime_ps": 22, "percent_of_heat": 2.5}, {"branch": 2, "at": "q = (1/7, 1/5, −1/11)", "equivalent_wavevectors": 4, "frequency_cm-1": 32, "speed_km_per_s": 3.4, "lifetime_ps": 39, "percent_of_heat": 2.1}, {"branch": 3, "at": "q = (1/7, 1/5, 0)", "equivalent_wavevectors": 4, "frequency_cm-1": 63, "speed_km_per_s": 5.7, "lifetime_ps": 13, "percent_of_heat": 2.1}, {"branch": 2, "at": "q = (0, 1/5, 1/11)", "equivalent_wavevectors": 4, "frequency_cm-1": 34, "speed_km_per_s": 3.3, "lifetime_ps": 33, "percent_of_heat": 1.9}], "heat_capacity_weighted_anharmonic_linewidth_percent_of_frequency": 2.4, "cubic_forces_at_classical_thermal_displacements_percent_of_harmonic": 14, "four_phonon_percent_of_heat_carrying_phonons_scattering": 7, "tunnelling_percent_of_conductivity": 8}, "ground_state": {"method": "r²SCAN", "program": "our DFT code", "energy_above_hull_meV_per_atom": 0, "magnetic_order_without_4f_moments": "none"}, "notes_on_the_results": {"notes": ["The conductivity would be 7% higher without four-phonon scattering, and 1% lower in the relaxation-time approximation.", "Our own correction for the longest sound waves, which phono3py's mesh samples poorly, gives 13% of the conductivity.", "The grains' walls are taken to scatter every phonon. The conductivity in grains includes 0.41 W/(m K) of tunnelling, which was calculated again with the walls' scattering added to the modes' widths. The values by axis within one grain include tunnelling.", "Tunnelling isn't calculated again for the mean values without four-phonon scattering and with one isotope of each element, but is held at 0.41 W/(m K).", "By the fitted force constants, the lowest optical mode at Γ is 118 cm⁻¹, moving the atoms mostly along a, with 85% of its kinetic energy on Tm and 13% on Nb; and the lowest mode of the waves that double the cell, at the zone-boundary point q = (1, 0, 0) ≡ (0, 1, 0), is 65 cm⁻¹, with 48% of its kinetic energy on Tm, 33% on Nb and 20% on O (17% on O2). A mode can be low because its atoms are heavy, so these shares needn't show which atom is held most loosely.", "A separate calculation of its harmonic spectrum, by frozen waves, found no imaginary mode at its own wavevectors."]}, "run_times": {"this_property": ["Drawing of randomly displaced supercells: 3 s on 4 vCPUs (AMD EPYC).", "Our DFT code, r²SCAN single point, 108 runs: from 9 s (36 atoms, 4 k-points) to 50 s (48 atoms, 2×2×2 k-mesh) on 4 vCPUs, summing to 49 min.", "Our DFT code, r²SCAN single point, 14 runs (60 atoms): from 10 s (2×2×2 k-mesh) to 18 s (12 k-points) on 16 vCPUs (AMD EPYC), summing to 3.2 min.", "Our DFT code, r²SCAN DFPT permittivity and Born charges with their ground state (12 atoms, 75 k-points, 144-point k-mesh for the field's response in a reduced basis, 768-point k-mesh for the sum of the electric susceptibility): 98 s on 16 vCPUs (AMD EPYC).", "phono3py and FourPhonon, phonon Boltzmann transport with three-phonon scattering and randomly sampled four-phonon processes, after a fit of force constants to given forces (12 atoms, 770 three-phonon q-points): 7.6 min on 16 vCPUs (AMD EPYC).", "Together these used 6.6 vCPU-hours."]}}